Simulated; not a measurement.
{"formula": "CaV4O8", "space_group": "C2/m", "property": "relaxed structure and formation energy", "method": {"name": "r²SCAN+U (U = 1 eV on V)", "program": "dft", "known_error": "On oxides and halides with a U in our tests, it missed measured formation enthalpies by 0.03 eV per atom and volumes by 1% on average. Its competing phases and elements may have used any of our builds. Put on one zero, their energies agreed within 0.13 meV per atom in nine of ten, but about one magnetic run in fifty ended in another state."}, "notes": ["A learned potential took the relaxation's first steps, and DFT finished it. No distortion of lower symmetry was looked for, except any that an order of spins or orbitals brings, so the crystal may be unstable against one.", "The hull is built from a list of measured and predicted phases of these elements, in the same method. Most of those were relaxed by a learned potential and then loosely by DFT, which in a few left the potential's cell as it was.", "The energies of the metals with a U, and of O₂, F₂ and Cl₂, each have a shift that is fitted to measured formation enthalpies.", "The states at the Fermi level are averaged over about 0.1 eV.", "A label such as V1 counts that element's sites, in the structure's order.", "The formation energy is relative to fcc Ca, V's fitted energy and O₂'s fitted energy.", "r²SCAN+U can choose the wrong magnetic order, or give one to a crystal that really has none.", "With a U, an order of the d orbitals can distort a crystal far more than it really does."], "caution": "Some of these results are doubtful; see the notes after them.", "structure": {"cell": {"a": 9.873, "b": 6.005, "c": 6.462, "beta": 120.44}, "sites": [["Ca", "2a", 0, 0, 0], ["V", "2c", 0, 0, 0.5], ["V", "2d", 0, 0.5, 0.5], ["V", "4f", 0.25, 0.25, 0.5], ["O", "4i", 0.2202, 0, 0.6765], ["O", "4i", 0.2678, 0, 0.3154], ["O", "8j", 0.0249, 0.2443, 0.3122]], "relaxed_in": "r²SCAN+U (U = 1 eV on V)", "before_relaxation": {"source": "a calculated one from the Materials Project", "space_group": "R-3m", "cell": {"a": 5.926, "c": 16.949}, "sites": [["Ca", "3a", 0, 0, 0], ["V", "3b", 0, 0, 0.5], ["V", "9d", 0.5, 0, 0.5], ["O", "6c", 0, 0, 0.2262], ["O", "18h", 0.1627, 0.8373, 0.1034]]}}, "values": {"formation_energy_eV_per_atom": -2.588, "energy_above_hull_meV_per_atom": 112, "band_gap_eV": 0.0, "states_at_fermi_level_per_eV_per_atom": 0.22, "unenhanced_sommerfeld_coefficient_mJ_per_K2_per_mol_of_atoms": 0.53, "density_g_per_cm3": 3.74, "volume_Å3_per_atom": 12.7, "magnetic_order": "ferromagnetic", "kind_of_order_is_decided_in_this_method": false, "net_moment_μB_per_formula_unit": 6.0, "dimensions_of_bonding": 3, "is_polar": false, "nearest_neighbours_Å": {"V–O": 1.88, "Ca–O": 2.38}, "neighbours": {"Ca": "6 O (2 at 2.38 and 4 at 2.40 Å)", "V1 and V3": "6 O at 1.88 to 2.00 Å [VO₆ octahedron, angles 82 to 98°]", "V2": "6 O (2 at 1.98 and 4 at 2.05 Å) [VO₆ octahedron, angles 83 to 97°]", "O1": "3 V (1 at 1.88 and 2 at 2.00 Å)", "O2 and O3": "3 V at 1.92 to 2.05 Å and 1 Ca at 2.38 to 2.40 Å"}, "shortest_distances_of_other_pairs_Å": {"V–V": 2.89, "Ca–V": 3.23}, "lowest_mixture_of_other_formulas": [{"formula": "CaV2O5", "space_group": "Pmmn", "share_of_atoms": 0.615, "formation_energy_eV_per_atom": -2.814, "structure_is_from": "the Materials Project"}, {"formula": "V2O3", "space_group": "C2/c", "share_of_atoms": 0.385, "formation_energy_eV_per_atom": -2.517, "structure_is_from": "the Materials Project"}], "energy_above_that_mixture_meV_per_atom": 112}, "notes_on_the_results": {"notes": ["The crystal's relaxation began in space group R-3m with 13 atoms in the primitive cell, and didn't keep that symmetry.", "Through its 6 O, Ca shares edges with 6 V, and corners with 6 V. Through their 6 O, V1 and V3 each share edges with 2 Ca and 6 V. Through its 6 O, V2 shares edges with 6 V, and corners with 6 Ca.", "Another structure of this formula, one from the Materials Project in space group Cm, lies 16 meV per atom below the crystal. That structure has a formation energy of −2.604 eV per atom and 11.3 Å³ per atom, and is listed with 13 atoms in its primitive cell. On its own mesh of k-points, that structure's gap is 0.5 eV in r²SCAN+U (a full calculation may find another magnetic order, and a gap that differs by about 1 eV).", "The magnetic order is undecided, since the lowest states are too close to rank with confidence.", "Occupations of the d shells' natural orbitals, out of 1 for each spin, with U = 1 eV on V: V2, majority 0.97, 0.90, 0.28, 0.23, 0.19 and minority 0.23, 0.21, 0.10, 0.09, 0.07; V3, majority 0.97, 0.52, 0.35, 0.28, 0.23 and minority 0.29, 0.26, 0.13, 0.12, 0.10; V1, majority 0.98, 0.40, 0.37, 0.27, 0.26 and minority 0.31, 0.26, 0.16, 0.15, 0.10.", "The electrons with a U may settle in several states, and this is the lowest that a search found in this cell. The orbitals with a U have less symmetry than the starting structure, and the atoms were free to follow.", "The crystal comes out as a metal with its U, which suits insulators: a U favours moments, and an order of charges or orbitals that would open a gap can be missed."]}, "run_times": {"relaxation_and_ground_state": ["The learned potential PET-OMat, first guess at the structure, which DFT may not use (13 atoms): 17 s on 4 vCPUs (AMD EPYC).", "r²SCAN+U single point, 7 runs (13 atoms): from 8 s (36 k-points, spin-polarised, light settings) to 19 s (60 k-points, spin-polarised) on 4 vCPUs (AMD EPYC), summing to 97 s.", "r²SCAN+U single point, 25 runs (spin-polarised): from 7 s (13 atoms, 200 k-points, light settings) to 67 s (26 atoms, 100 k-points, light settings) on 16 vCPUs (AMD EPYC), summing to 12 min.", "r²SCAN+U search for the lowest filling of the orbitals, 3 runs (13 atoms, 16 k-points, spin-polarised, light settings): 13 s to 4.2 min each on 4 vCPUs (AMD EPYC), summing to 5.6 min.", "r²SCAN+U relaxation, 9 runs (spin-polarised): from 18 s (13 atoms, 5×5×5 k-mesh, 5 steps) to 65 s (13 atoms, 240 k-points, 15 steps) on 16 vCPUs (AMD EPYC), summing to 6.0 min.", "r²SCAN+U single point with band energies, 2 runs (13 atoms, 576 k-points, spin-polarised): 22 s (bands at 11 k-points) and 39 s (bands at 350 k-points) on 16 vCPUs (AMD EPYC).", "Together these used 5.5 vCPU-hours."]}}